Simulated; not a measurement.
{"formula": "RhAl", "space_group": "Pm-3m", "property": "relaxed structure and ground state", "method": {"name": "LDA", "program": "dft", "in_general": "The crystal is relaxed with density functional theory in a plane-wave PAW code, using LDA, the local density approximation, with spin. DFT starts from a learned potential's guess (PET-MAD or PET-OMat) where that lies near the starting structure, and from the starting structure too where the guess goes far. A few collinear magnetic orders are tried wherever a moment survives, and the relaxation keeps the starting symmetry unless such an order lowers it. All this is at 0 K, for perfectly ordered crystals, without zero-point energy, spin–orbit coupling, a Hubbard U or long-range dispersion forces.", "caveats": ["Its PAW files were made for PBE, and in tests two programs' LDA formation energies typically differed by 0.01 eV per atom, and by 0.02 in oxides."]}, "structure": {"cell": {"a": 2.949}, "sites": [["Rh", "1a", 0, 0, 0], ["Al", "1b", 0.5, 0.5, 0.5]], "relaxed_in": "LDA", "starting_structure": "a calculated one from the Materials Project", "before_relaxation": {"space_group": "Pm-3m", "cell": {"a": 2.977}, "sites": [["Rh", "1a", 0, 0, 0], ["Al", "1b", 0.5, 0.5, 0.5]]}}, "values": {"volume_Å3_per_atom": 12.82, "density_g_per_cm3": 8.41, "formation_energy_eV_per_atom": -1.113, "band_gap_eV": 0.0, "magnetic_order": "none"}, "notes_on_the_results": {"notes": ["Relaxed RhAl: space group Pm-3m, 2 atoms in the primitive cell, 12.82 Å³ per atom, 8.41 g/cm³", "Neighbours: Rh has 8 Al at 2.55 Å and 6 Rh at 2.95 Å. Al has 8 Rh at 2.55 Å and 6 Al at 2.95 Å.", "Formation energy: −1.113 eV per atom, from fcc Rh (space group Fm-3m) and fcc Al (space group Fm-3m).", "Magnetism: no moments. No lower state came from starting with parallel spins.", "Band gap (LDA): none, so it is a metal. The density of states at the Fermi level, averaged over about 0.1 eV, is 0.23 per eV per atom."]}, "run_times": {"this_calculation": ["LDA single point, 4 runs (2 atoms): from 4 s (500 k-points, spin-polarised) to 5 s (2,048 k-points, spin-polarised, light settings) on 4 vCPUs (AMD EPYC), summing to 17 s.", "LDA relaxation, 2 runs (2 atoms): 6 s (3,456 k-points, 5 steps) and 7 s (8,788 k-points, 2 steps) on 4 vCPUs (AMD EPYC).", "LDA single point with band energies (2 atoms, 13×13×13 k-mesh, bands at 288 k-points): 5 s on 4 vCPUs (AMD EPYC).", "Together these used 2.3 vCPU-minutes."]}}